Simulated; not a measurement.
{"formula": "K2Cd2Si2O7", "space_group": "P-31m", "property": "orbital make-up of the electronic states", "method": {"name": "r²SCAN, with Löwdin's projections of the states", "program": "our DFT code", "known_error": "In our tests on 61 crystals, our DFT code and VASP agreed within 0.05 eV on a centre and 1 point on a share nine times in ten, but another choice of orbitals often changes a share by 10 to 60% of itself, and typically moves a centre by 0.1 eV, or by 0.3 for an early metal's d and 0.7 for a metal's p."}, "notes": ["Our DFT code projects the states on free atoms' orbitals, made orthogonal by Löwdin's method, and our own script averages over energy, so counts and shares are approximate.", "A shell's centre is the mean energy of the middle 80% of its filled states, over all its element's atoms, and its marks are the means around their 10% and 90% points. Its count includes its share of the bonds, so a formally empty shell has one too.", "What a shell has below the lowest energy that is counted, as in the 2s bands of N, O and F, is left out, so its count can be short.", "In our tests against measurement (in arXiv:1505.05245 and arXiv:2007.11150), r²SCAN put the d states of Zn and Cd 1.6 to 3.2 eV too high.", "Energies are from the valence-band top, and states are counted down to −12 eV, or −17 for K 3p and Cd 4d. A shell may have gaps between its marks, so its centre is a mean and needn't be a level. Weight in a distant band can pull a mark far out, and the centre too.", "The shares of the highest filled and the lowest empty state are means over any states that are degenerate with them. Those within 0.3 eV can differ, since a flatter band nearby can outweigh that state.", "The remaining notes are on the crystal's structure and ground state.", "The gap in r²SCAN is typically 20 to 30% too narrow, by our tests."], "caution": "Some of these results are doubtful; see the notes after them.", "structure": {"cell": {"a": 5.344, "c": 6.849}, "sites": [["K", "2c", "1/3", "2/3", 0], ["Cd", "2d", "1/3", "2/3", 0.5], ["Si", "2e", 0, 0, 0.2443], ["O", "1a", 0, 0, 0], ["O", "6k", 0.2959, 0, 0.3019]], "relaxed_in": "r²SCAN", "starting_structure": "a calculated one, made by putting other elements into a structure from the Materials Project or the Crystallography Open Database and relaxing it with the learned potential PET-OMat"}, "values": {"filled_shells": {"K 3p": {"electrons_per_atom": 6.0, "centre_eV": -12.41, "lower_mark_eV": -13.0, "upper_mark_eV": -12.0}, "Cd 4d": {"electrons_per_atom": 9.9, "centre_eV": -6.32, "lower_mark_eV": -6.8, "upper_mark_eV": -4.4}, "Si 3p": {"electrons_per_atom": 0.9, "centre_eV": -4.02, "lower_mark_eV": -7.1, "upper_mark_eV": -1.8}, "O 2p": {"electrons_per_atom": 5.2, "centre_eV": -2.42, "lower_mark_eV": -5.7, "upper_mark_eV": -0.6}}, "shares_within_0.3_eV_of_the_valence_band_top_percent": {"O 2p": 91, "Cd 4d": 7, "the rest": 2}, "shares_within_0.3_eV_of_the_conduction_band_bottom_percent": {"O 2p": 9, "the rest": 91}, "shares_of_the_highest_filled_state_percent": {"O 2p": 92, "Cd 4d": 7, "the rest": 1}, "shares_of_the_lowest_empty_state_percent": {"O 2p": 5, "the rest": 94}}, "ground_state": {"method": "r²SCAN", "program": "our DFT code", "energy_above_hull_meV_per_atom": 0, "magnetic_order": "none"}, "notes_on_the_results": {"notes": ["The highest energy at which K 3p holds most of the states is −11.95 eV, and the next band begins 3.60 eV above that.", "The rest of the states lies in shells that aren't named, such as most elements' outer s, or in no orbital, as between the atoms. At the conduction-band bottom it is so large that the named shells are a poor description. Most metals' empty p shells aren't projected on, so their neighbours' counts and shares take in part of that weight."]}, "run_times": {"this_property": ["Our DFT code, r²SCAN single point with density of states (13 atoms, 144 k-points, 1,152-point k-mesh for the density of states): 19 s on 16 vCPUs (Intel Xeon)."]}}